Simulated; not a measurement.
{"formula": "Ca3Cr2Si3O12", "space_group": "Ia-3d", "property": "the elastic constants, and the bulk, shear and Young's moduli, in a hybrid", "method": {"name": "small strains in a hybrid, starting from the crystal as relaxed in r²SCAN0", "program": "dft", "run_in": "r²SCAN0", "as_run": ["The DFT code strained the relaxed crystal in r²SCAN0. Its stresses aren't corrected for its coarse k-mesh, since we make no such correction for a magnetic insulator."], "in_general": "The crystal is strained slightly along each independent direction, in the hybrid that relaxed it and its own magnetic order. Each cell's atoms are relaxed on a coarse k-mesh, and r²SCAN's change of stress on a fine one corrects for that, except in a magnetic or correlated insulator, or where a strain nearly closes r²SCAN's gap. The moduli are Hill's means at 0 K. The DFT code relaxes the crystal and each strained cell's atoms, and gives the stresses. Our own scripts combine them and fit the constants."}, "notes": ["The DFT code strained the relaxed crystal in r²SCAN0. Its stresses aren't corrected for its coarse k-mesh, since we make no such correction for a magnetic insulator."], "structure": {"cell": {"a": 11.945}, "sites": [["Ca", "24c", 0.125, 0, 0.25], ["Cr", "16a", 0, 0, 0], ["Si", "24d", 0.375, 0, 0.25], ["O", "96h", 0.0393, 0.0474, 0.6544]], "relaxed_in": "r²SCAN0", "starting_structure": "a measured one from the Crystallography Open Database"}, "values": {"bulk_modulus_in_GPa": 171, "shear_modulus_in_GPa": 103, "Young's_modulus_in_GPa": 257}, "notes_on_the_results": {"notes": ["Elastic constants in GPa (atoms relaxed under strains of about 1%): C₁₁ = 331, C₁₂ = 90.8, C₄₄ = 92.5.", "A polycrystal, by Hill's mean: bulk modulus 171 GPa, shear modulus 103 GPa, Young's modulus 257 GPa, Poisson's ratio 0.25."]}, "run_times": {"this_calculation": ["r²SCAN0 relaxation in a fixed cell for the elastic constants, 3 runs (80 atoms, 2 k-points, spin-polarised): from 59 s (3 steps) to 92 s (6 steps) on 16 vCPUs (AMD EPYC), summing to 4.0 min."]}}